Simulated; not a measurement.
{"formula": "UW3O11", "space_group": "Pmma", "property": "phonon spectrum", "method": {"name": "harmonic phonons by finite displacements in r²SCAN+U", "program": "The DFT code for the forces and phonopy 4.13 for the interpolation, with our own scripts for the force constants and sums", "known_error": "Our tests against measurement had no spectrum whose electrons changed their state."}, "notes": ["Wavevectors q are in the reciprocal axes of the conventional cell.", "The vibrations are calculated without spin–orbit coupling, which can shift them with such heavy atoms.", "The remaining notes are on the crystal's structure and ground state.", "The ground state's moments on uranium are the spins alone, without the orbital moments that spin–orbit coupling brings. The real moments on uranium, and their order, may be quite different, or they may vanish.", "r²SCAN+U can choose the wrong magnetic order, or give one to a crystal that really has none."], "caution": "Some of these results are doubtful; see the notes after them.", "structure": {"cell": {"a": 7.49, "b": 3.871, "c": 14.021}, "sites": [["U", "2e", 0.25, 0, 0.4834], ["W", "2a", 0, 0, 0], ["W", "4i", 0.0002, 0, 0.734], ["O", "2b", 0, 0.5, 0], ["O", "2e", 0.25, 0, 0.3053], ["O", "2e", 0.25, 0, 0.7456], ["O", "2e", 0.25, 0, 0.9802], ["O", "2f", 0.25, 0.5, 0.4632], ["O", "4i", 0.0352, 0, 0.5904], ["O", "4i", 0.0404, 0, 0.1381], ["O", "4j", 0.001, 0.5, 0.2709]], "relaxed_in": "r²SCAN+U (U = 1 eV on uranium and 3 eV on W)", "starting_structure": "a calculated one from the Materials Project"}, "values": {"has_imaginary_modes": null, "highest_frequency_cm-1": null, "mean_frequency_cm-1": null, "zero_point_energy_meV_per_atom": null, "vibrational_entropy_J_per_K_mol_atoms": null, "isochoric_heat_capacity_J_per_K_mol_atoms": null}, "ground_state": {"method": "r²SCAN+U", "program": "dft", "energy_above_hull_meV_per_atom": 36, "magnetic_order": "ferromagnetic", "kind_of_order_is_decided_in_this_method": false}, "notes_on_the_results": {"notes": ["The spectrum isn't settled, since shifts of the atoms by about 0.003 Å changed the energy or the moments by more than harmonic forces allow.", "So the following numbers, which the forces give all the same, don't count as values. They may be far off, and show neither that the crystal is stable nor that it would distort. They were found by frozen waves at 8 distinct wavevectors, interpolated by phonopy from a superlattice that is at least 7 Å across. The lowest mode is 128i cm⁻¹ at Γ.", "At Γ the optical modes are at 128i, 116i, 115i, 110i, 99i, 85i, 48, 53, 64, 68, 74, 86, 99, 99, 100, 113, 126, 134, 135, 141, 148, 161, 181, 182, 182, 193, 204, 221, 226, 231, 234, 239, 257, 261, 264, 284, 285, 288, 293, 296, 298, 304, 319, 320, 322, 323, 329, 335, 339, 340, 340, 341, 344, 346, 363, 375, 387, 388, 407, 420, 439, 447, 449, 461, 465, 472, 475, 482, 498, 516, 538, 547, 547, 598, 623, 635, 637, 637, 681, 682, 704, 717, 751, 796, 800, 881 and 905 cm⁻¹. The whole spectrum's top is 967 cm⁻¹.", "On the zone's boundary, where a wave doubles the cell, the lowest mode at each point is 127i cm⁻¹ at q = (0, 0, 1/2), 122i cm⁻¹ at q = (0, 1/2, 1/2), 121i cm⁻¹ at q = (0, 1/2, 0), 119i cm⁻¹ at q = (1/2, 0, 0), 119i cm⁻¹ at q = (1/2, 0, 1/2), 103i cm⁻¹ at q = (1/2, 1/2, 1/2) and 102i cm⁻¹ at q = (1/2, 1/2, 0).", "With every imaginary mode, which is 3.1% of all, taken as a real one of the same size, the sums over the zone give a mean frequency of 350 cm⁻¹, a zero-point energy of 65.2 meV per atom, and at 298 K an entropy of 21.0 and a heat capacity of 19.2 J/(K·mol of atoms).", "The remaining notes are on the crystal's structure and ground state.", "The magnetic order is undecided, since the lowest states are too close to rank with confidence.", "The ground state's Fermi level lies about 0.9 eV above a gap of about 0.6 eV, with 2 electrons between them for every 30 atoms.", "The crystal comes out as a metal with its U, which suits insulators: a U favours moments, and an order of charges or orbitals that would open a gap can be missed."]}, "run_times": {"this_property": ["r²SCAN+U single point, 114 runs (spin-polarised): from 81 s (30 atoms, 96 k-points) to 33 min (60 atoms, 48 k-points) on 16 vCPUs (AMD EPYC), summing to 30 h.", "r²SCAN+U single point, 26 runs (spin-polarised): from 8.0 min to 44 min (both of those: 60 atoms, 48 k-points) on 32 vCPUs, summing to 12 h.", "r²SCAN+U single point, with its SCF unconverged, 3 runs (60 atoms, 48 k-points, spin-polarised): 44 to 61 min each on 16 vCPUs (AMD EPYC), summing to 2.6 h.", "phonopy, phonon spectrum and thermal properties from given force constants (30 atoms): 2 s on 4 vCPUs (AMD EPYC).", "Together these used 916 vCPU-hours."]}}